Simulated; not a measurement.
{"formula": "Li3Ge2Cl7", "space_group": "Cmc2_1", "property": "refractive index and optical absorption", "method": {"name": "r²SCAN by independent particles, moved to HSE06's gap, without excitons, local fields, phonons or spin–orbit coupling", "program": "dft", "known_error": "In our tests on 54 crystals with direct gaps over 1.2 eV, it missed the refractive index measured below the gap by 3% on average, while Abbe numbers were about a quarter too high, and absorption near the edge was often only half the measured."}, "notes": ["The onsets rest on HSE06's gap, which is too narrow in such halides, and leave out excitons, which lower a real edge and so take back part of that error. In our tests on five, that gap lay from 1.5 eV under the measured edge of absorption to 0.3 above it.", "Coordinates of k are in the reciprocal axes of the conventional cell.", "The remaining notes are on the crystal's structure and ground state.", "The gap of a halide in r²SCAN is typically 25 to 35% too narrow, by our tests."], "structure": {"cell": {"a": 22.803, "b": 6.61, "c": 7.16}, "sites": [["Li", "4a", 0, 0.2109, 0], ["Li", "8b", 0.1957, 0.2985, 0.0395], ["Ge", "8b", 0.1059, 0.2443, 0.497], ["Cl", "4a", 0, 0.0888, 0.689], ["Cl", "8b", 0.0837, 0.4166, 0.1089], ["Cl", "8b", 0.1537, 0.1075, 0.7637], ["Cl", "8b", 0.2066, 0.3688, 0.4004]], "relaxed_in": "r²SCAN", "starting_structure": "a calculated one from the Alexandria database"}, "values": {"refractive_index_at_long_wavelengths": 1.93, "electronic_permittivity": 3.73, "refractive_index_at_589_nm": 1.99, "birefringence_at_long_wavelengths": 0.008, "birefringence_at_589_nm": 0.009, "abbe_number": 21, "onset_of_direct_absorption_at_1_per_μm_eV": 4.48, "onset_above_band_gap_eV": 0.12, "onset_of_direct_absorption_at_10_per_μm_eV": 4.63, "direct_absorption_at_589_nm_per_μm": 0, "efficiency_of_an_ideal_solar_cell_0.5_μm_thick_by_direct_absorption_percent": 0.0}, "ground_state": {"method": "r²SCAN", "program": "dft", "energy_above_hull_meV_per_atom": 58, "magnetic_order": "none"}, "notes_on_the_results": {"notes": ["Every transition is moved up by 0.57 eV, which makes the least direct gap 4.47 eV, as in HSE06. The band gap in HSE06 is 4.36 eV, and without phonons nothing is absorbed between the two.", "The transition across r²SCAN's least direct gap, at a point near k = (0, 0.09, 0), is weak: its Kane energy 2|p|²/m is 0.91 eV, as a mean over polarisations (0.00 along a, 1.9 along b and 0.85 along c). The first transition at that point whose mean Kane energy is 1 eV or more lies 0.15 eV higher.", "Some polarisation reaches 1 per μm at 4.47 eV, and at 4.56 eV all of them do, a spread of 0.10 eV. By axis, it is first reached at 4.56 eV along a, 4.47 eV along b and 4.49 eV along c.", "Up to 11 eV, the mean ε₂, smoothed by 0.1 eV, has peaks of 4.5 at 5.2 eV and 5.3 at 6.5 eV."]}, "run_times": {"this_property": ["HSE06 single point with band energies (24 atoms, 15 k-points, bands at 7 k-points): 65 s on 16 vCPUs (Intel Xeon).", "r²SCAN single point with independent-particle optics (24 atoms, 36 k-points, 187 bands, k·p interpolation between the k-points): 2.1 min on 4 vCPUs (Intel Xeon).", "r²SCAN single point with independent-particle optics (24 atoms, 36 k-points, 1 k-point for the optics, 52 empty bands): 66 s on 4 vCPUs (Intel Xeon).", "Together these used 30 vCPU-minutes."]}}